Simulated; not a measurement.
{"formula": "Ag3MoO3F3", "space_group": "R3", "property": "relaxed structure and formation energy", "method": {"name": "r²SCAN", "program": "dft", "known_error": "On oxides and halides in our tests, it missed measured formation enthalpies by 0.07 eV per atom and volumes by 1% on average. Its competing phases and elements may have used any of our builds. Put on one zero, their energies agreed within 0.13 meV per atom in nine of ten, but about one magnetic run in fifty ended in another state."}, "notes": ["A learned potential took the relaxation's first steps, and DFT finished it. No distortion of lower symmetry was looked for, except any that an order of spins or orbitals brings, so the crystal may be unstable against one.", "The hull is built from a list of measured and predicted phases of these elements, in the same method. Most of those were relaxed by a learned potential and then loosely by DFT, which in a few left the potential's cell as it was.", "In our tests the cohesive energies of 22 transition metals missed by 0.4 eV per atom on average, and a compound carries its elements' errors in proportion.", "A label such as Ag1 counts that element's sites, in the structure's order.", "The formation energy is relative to fcc Ag, bcc Mo, O₂ molecules and F₂ molecules.", "Our list of phases has no other structure of this formula, so none was compared.", "r²SCAN puts Cu's and Ag's filled d levels too high, so such a compound's gap is typically 0.8 to 1.5 eV too narrow, and can close."], "structure": {"cell": {"a": 5.918, "c": 13.725}, "sites": [["Ag", "3a", 0, 0, 0], ["Ag", "3a", 0, 0, 0.2258], ["Ag", "3a", 0, 0, 0.4858], ["Mo", "3a", 0, 0, 0.7522], ["O", "9b", 0.0285, 0.2842, 0.8062], ["F", "9b", 0.0928, 0.6929, 0.313]], "relaxed_in": "r²SCAN", "before_relaxation": {"source": "a calculated one from the Open Quantum Materials Database", "space_group": "R3", "cell": {"a": 5.826, "c": 13.797}, "sites": [["Ag", "3a", 0, 0, 0], ["Ag", "3a", 0, 0, 0.2243], ["Ag", "3a", 0, 0, 0.4826], ["Mo", "3a", 0, 0, 0.7502], ["O", "9b", 0.0299, 0.2918, 0.8049], ["F", "9b", 0.0911, 0.6969, 0.3106]]}}, "values": {"formation_energy_eV_per_atom": -1.575, "energy_above_hull_meV_per_atom": 0, "cohesive_energy_eV_per_atom": 4.12, "band_gap_eV": 2.13, "gap_is_direct": false, "least_direct_gap_eV": 2.39, "density_g_per_cm3": 6.28, "volume_Å3_per_atom": 13.88, "magnetic_order": "none", "dimensions_of_bonding": 3, "is_polar": true, "nearest_neighbours_Å": {"Mo–O": 1.77, "Mo–F": 2.09, "Ag–O": 2.31, "Ag–F": 2.37}, "neighbours": {"Ag1": "3 F at 2.37 Å, 6 O (3 at 2.82 and 3 at 3.11 Å) and 1 Ag at 3.10 Å", "Ag2": "3 O at 2.39 Å, 3 F at 2.46 Å and 1 Ag at 3.10 Å [AgO₃F₃ octahedron, angles 81 to 98°]", "Ag3": "3 O at 2.31 Å and 3 F at 2.67 Å [3 more F at 3.20 Å]", "Mo": "3 O at 1.77 Å and 3 F at 2.09 Å [MoO₃F₃ octahedron, uneven bonds, angles 77 to 104°]", "O": "1 Mo at 1.77 Å and 3 Ag (1 at 2.31, 1 at 2.39 and 1 at 2.82 Å)", "F": "1 Mo at 2.09 Å and 3 Ag (1 at 2.37, 1 at 2.46 and 1 at 2.67 Å)"}, "shortest_distances_of_other_pairs_Å": {"Ag–Mo": 3.4}, "lowest_mixture_of_other_formulas": [{"formula": "AgMoO3F", "space_group": "P2_1/m", "share_of_atoms": 0.6, "formation_energy_eV_per_atom": -1.814, "structure_is_by_analogy": true}, {"formula": "AgF", "space_group": "P6_3/mmc", "share_of_atoms": 0.4, "formation_energy_eV_per_atom": -1.159, "structure_is_from": "our own calculations"}], "energy_above_that_mixture_meV_per_atom": -23}, "notes_on_the_results": {"notes": ["Through its 6 O and 3 F, Ag1 shares faces with 1 Ag and 1 Mo, edges with 6 Ag and 3 Mo, and corners with 9 Ag. Through its 3 O and 3 F, Ag2 shares a face with 1 Ag, edges with 6 Ag, and corners with 6 Mo. Through its 3 O and 3 F, Ag3 shares a face with 1 Mo, edges with 6 Ag, and corners with 3 Ag (Ag–O–Ag 102°) and 3 Mo. Through its 3 O and 3 F, Mo shares faces with 2 Ag, edges with 3 Ag, and corners with 9 Ag.", "The AgF in the mixture lies 20 meV per atom below a measured form, which is in space group Fm-3m (COD 9008598).", "The relaxed crystal is itself among the listed phases, one from OQMD.", "No moments survive from a start with parallel spins.", "The band gap is indirect, from a point near k = (0.65, −0.35, 0.55) to a point near k = (0, 0, 0.6). The least direct gap lies at a point near k = (0, 0, 1.31). Here k is in the reciprocal axes of the conventional cell."]}, "run_times": {"relaxation_and_ground_state": ["The learned potential PET-MAD, first guess at the structure, which DFT may not use (10 atoms): 9 s on 4 vCPUs (Intel Xeon).", "r²SCAN single point, 2 runs (10 atoms): 11 s (4×4×4 k-mesh, spin-polarised) and 15 s (7×7×7 k-mesh) on 4 vCPUs (AMD EPYC).", "r²SCAN relaxation (10 atoms, 4×4×4 k-mesh, 7 steps): 16 s on 4 vCPUs (AMD EPYC).", "r²SCAN single point with band energies, 3 runs (10 atoms, 4×4×4 k-mesh): from 14 s (bands at 76 k-points) to 27 s (bands at 90 k-points) on 4 vCPUs (AMD EPYC), summing to 58 s.", "Together these used 7.3 vCPU-minutes."]}}